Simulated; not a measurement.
{"formula": "Zr2Au", "space_group": "I4/mmm", "property": "surface energy and work function", "of": {"face": "(1 0 1)", "termination": "half a plane of Au, with Zr at 1.08 Å beneath it as cut"}, "method": {"name": "r²SCAN on a slab", "program": "dft"}, "notes": ["The cut leaves half of one plane on each side, and a face that ends in a whole plane can have very different values.", "The slab is bare and stoichiometric. A learned potential (PET-OMat) chose its cut and starting positions, from which r²SCAN relaxed it.", "The values leave out spin–orbit coupling."], "caution": "Some of these results are doubtful; see the notes after them.", "structure": {"cell": {"a": 3.297, "c": 11.667}, "sites": [["Zr", "4e", 0, 0, 0.3402], ["Au", "2a", 0, 0, 0]], "relaxed_in": "r²SCAN", "starting_structure": "a measured one from the Crystallography Open Database", "slab": {"atoms": 30, "thickness_A": 15.9, "surface_cell": {"a": 3.3, "b": 12.12, "gamma": 90.0}}}, "values": {"surface_energy_J_per_m2": null, "work_function_eV": null}, "ground_state": {"method": "r²SCAN", "program": "dft", "energy_above_hull_meV_per_atom": 0, "magnetic_order": "none"}, "notes_on_the_results": {"notes": ["More than 3.5 Å below the face, neighbouring atoms move 0.6 Å against each other as the slab relaxes, so it may no longer be a piece of this crystal. So its figures are unreliable, and none is given as a value.", "The cut breaks 20.0 Zr–Au (2.99 Å), 20.0 Zr–Zr (3.14 to 3.30 Å) and 5.0 Au–Au (3.30 Å) bonds per nm², for the two new faces together.", "The remaining notes are on the crystal's structure and ground state.", "Learned potentials relaxed some other structures of this formula and put them higher, and DFT didn't calculate them, so one may still be lower."], "on_the_method": {"known_error": "None applies, since it gives no value."}}, "run_times": {"this_property": ["The learned potential PET-OMat, first guess at the structure, which DFT may not use (3 atoms): 11 s on 4 vCPUs (AMD EPYC).", "The learned potential PET-OMat, screening and relaxations of candidate slabs, 3 runs (at most 112 atoms): from 19 s (1 face) to 2.2 min (13 faces) on 16 vCPUs, summing to 3.0 min.", "r²SCAN relaxation in a fixed cell, 5 runs (cell with vacuum): from 14 s (9 atoms, 121 k-points, 4 steps) to 81 s (15 atoms, 66 k-points, 7 steps) on 16 vCPUs (AMD EPYC), summing to 3.2 min.", "r²SCAN single point, 5 runs: from 11 s (6 atoms, 12×12×12 k-mesh) to 76 s (15 atoms, 153 k-points, cell with vacuum) on 16 vCPUs (AMD EPYC), summing to 3.4 min.", "r²SCAN single point, 5 runs: from 31 s (9 atoms, 289 k-points, cell with vacuum) to 51 s (6 atoms, 1,785 k-points) on 4 vCPUs (AMD EPYC), summing to 3.5 min.", "Together these used 2.8 vCPU-hours.", "These runs were for 5 cuts of its faces together."]}}